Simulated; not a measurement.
{"formula": "La3Co2O9", "space_group": "Cc", "property": "refractive index and optical absorption", "method": {"name": "r²SCAN+U by independent particles, moved to HSE06's gap, without excitons, local fields, phonons or spin–orbit coupling", "program": "dft", "known_error": "We have no test on magnets, and in our tests on 54 other crystals with direct gaps over 1.2 eV, it missed the refractive index measured below the gap by 3% on average."}, "notes": ["The onsets share the error of HSE06's gap. In our tests on 44 magnetic insulators of 3d metals, HSE06 missed the measured gap, mostly an edge of absorption, by 0.7 eV on average, and was usually too wide.", "The remaining notes are on the crystal's structure and ground state.", "In our tests on oxides, the gap in r²SCAN with a U missed measured ones by 0.5 eV on average, and was about as often too wide as too narrow.", "r²SCAN+U can choose the wrong magnetic order, or give one to a crystal that really has none.", "With a U, an order of the d orbitals can distort a crystal far more than it really does."], "caution": "Some of these results are doubtful; see the notes after them.", "values": {"refractive_index_at_long_wavelengths": 2.71, "electronic_permittivity": 7.37, "refractive_index_at_589_nm": 3.28, "refractive_index_at_589_nm_by_polarisation": {"along b": 3.07, "nearly perpendicular to the bc plane": 3.22, "at 6° from c": 3.55}, "birefringence_at_long_wavelengths": 0.085, "birefringence_at_589_nm": 0.479, "abbe_number": null, "onset_of_direct_absorption_at_1_per_μm_eV": 1.91, "onset_above_band_gap_eV": 0.01, "onset_of_direct_absorption_at_10_per_μm_eV": 2.04, "direct_absorption_at_589_nm_per_μm": 12, "efficiency_of_an_ideal_solar_cell_0.5_μm_thick_by_direct_absorption_percent": 24.4}, "structure": {"cell": {"a": 10.362, "b": 9.241, "c": 6.837, "beta": 98.22}, "sites": [["La", "4a", 0, 0.076, 0], ["La", "4a", 0.1566, 0.4135, 0.8117], ["La", "4a", 0.3346, 0.0865, 0.6613], ["Co", "4a", 0.2332, 0.2516, 0.2544], ["Co", "4a", 0.4219, 0.2517, 0.0612], ["O", "4a", 0.0727, 0.164, 0.6724], ["O", "4a", 0.0833, 0.3304, 0.1374], ["O", "4a", 0.1695, 0.0786, 0.3167], ["O", "4a", 0.2481, 0.3336, 0.4814], ["O", "4a", 0.2512, 0.1711, 0.0005], ["O", "4a", 0.3246, 0.4099, 0.1531], ["O", "4a", 0.3993, 0.3367, 0.8201], ["O", "4a", 0.4049, 0.1716, 0.3165], ["O", "4a", 0.488, 0.0776, 0.9944]], "relaxed_in": "r²SCAN+U (U = 2.3 eV on Co)", "starting_structure": "a calculated one from the Alexandria database"}, "ground_state": {"method": "r²SCAN+U", "program": "dft", "energy_above_hull_meV_per_atom": 96, "magnetic_order": "antiferromagnetic"}, "notes_on_the_results": {"notes": ["Every transition is moved up by 1.10 eV, which makes the least direct gap 1.91 eV, as in HSE06. That is also its band gap, to within 0.02 eV.", "The transition across r²SCAN+U's least direct gap is weak: its Kane energy 2|p|²/m is 0.02 eV, as a mean over polarisations. The first transition at that point whose mean Kane energy is 1 eV or more lies 2.41 eV higher.", "The polarisations' onsets lie close together: their spread, from where one reaches 1 per μm to where all do, is 0.05 eV.", "Up to 9 eV, the mean ε₂, smoothed by 0.1 eV, has peaks of 4.3 at 2.5 eV, 7.1 at 4.2 eV and 5.7 at 6.5 eV.", "Light of 589 nm lies above the direct gap, so the index there is the real part of a complex one, which we haven't tested and which can change fast with the wavelength. The mean index doesn't rise from 656 nm to 486, where it is 3.30 and 2.99, so it has no Abbe number.", "Sunlight (AM1.5G) offers 17.0 mA/cm² above the band gap of 1.90 eV, of which a film 500 nm thick on a mirror, with no reflection at its front, absorbs 16.6. With only the radiative loss of a perfect absorber with that gap, a film's efficiency would be 24.4%. That is as uncertain as the absorption near the edge.", "The shift exceeds the gap that it corrects, so the strength of the absorption near the edge is uncertain. Where that absorption is strong, the index is uncertain too, even at long wavelengths. In a magnet one shift for all transitions is crude, and those within an ion's own shell, which colour many such crystals, are missing. r²SCAN+U misplaces the f levels of La, so the transitions from or to them are unreliable.", "The remaining notes are on the crystal's structure and ground state.", "The crystal's relaxation began in space group R-3c with 28 atoms in the primitive cell, and didn't keep that symmetry."]}, "run_times": {"this_property": ["HSE06 single point with band energies (56 atoms, 12 k-points, bands at 9 k-points, spin-polarised): 5.1 min on 32 vCPUs (Intel Xeon).", "r²SCAN+U single point with independent-particle optics (56 atoms, 60 k-points, 30-point k-mesh for the optics, 574 bands, k·p interpolation between the k-points, spin-polarised): 10 min on 16 vCPUs (Intel Xeon).", "r²SCAN+U single point with independent-particle optics (56 atoms, 60 k-points, 1 k-point for the optics, 253 empty bands, spin-polarised): 21 min on 16 vCPUs (Intel Xeon).", "Together these used 11 vCPU-hours."]}}